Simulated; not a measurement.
{"formula": "Eu3Cu8Sn4", "space_group": "P6_3mc", "property": "magnetic ground state among collinear orders", "method": {"name": "r²SCAN", "program": "dft", "known_error": "On compounds whose moments are Eu's in our tests, it told rightly whether a magnet has a net moment or is an antiferromagnet in 40 of 65, gave a net moment to 25 of the 51 antiferromagnets, and gave moments to all 6 that have no magnetic order. Its competing phases and elements may have used any of our builds. Put on one zero, their energies agreed within 0.13 meV per atom in nine of ten, but about one magnetic run in fifty ended in another state."}, "notes": ["The moments are spins alone, and a site's is that within a sphere whose radius is about 0.4 of its atom's shortest bond.", "The values with spin–orbit coupling rest on a further run, with no atom moved and the spins started along c. All the others leave it out.", "r²SCAN puts Eu's filled 4f levels too high, which narrows the gap of a compound of divalent Eu or closes it, and its volume can be 5% too small.", "r²SCAN can choose the wrong magnetic order in a metal."], "caution": "Some of these results are doubtful; see the notes after them.", "values": {"magnetic_order": "antiferromagnetic", "kind_of_order_is_decided_in_this_method": false, "net_moment_μB_per_formula_unit": 0.0, "site_moments_μB": {"Eu": [6.8, -6.8]}, "with_spin_orbit": {"sizes_of_spin_moments_μB": {"Eu": 6.76}}, "without_it_on_the_same_k_points": {"sizes_of_spin_moments_μB": {"Eu": 6.8}}, "list_of_orders": [{"order": "the ground state's order (spins opposed in none of the Eu–Eu pairs at 3.90 Å and half at 3.96 Å)", "energy_meV_per_magnetic_atom": -5.7}, {"order": "spins opposed in 2/3 of the Eu–Eu pairs at 3.90 Å and none at 3.96 Å", "energy_meV_per_magnetic_atom": -4.2}, {"order": "spins opposed in 2/3 of the Eu–Eu pairs at 3.90 Å and 1/3 at 3.96 Å", "energy_meV_per_magnetic_atom": -3.3}, {"order": "spins opposed in 2/3 of the Eu–Eu pairs at 3.90 Å and 2/3 at 3.96 Å", "energy_meV_per_magnetic_atom": -3.1}, {"order": "parallel spins", "energy_meV_per_magnetic_atom": 0}]}, "structure": {"cell": {"a": 9.18, "c": 7.761}, "sites": [["Eu", "6c", 0.4751, 0.5249, 0], ["Cu", "2a", 0, 0, 0.2273], ["Cu", "2b", "1/3", "2/3", 0.3303], ["Cu", "6c", 0.0987, 0.9013, 0.9794], ["Cu", "6c", 0.1615, 0.8385, 0.6739], ["Sn", "2b", "1/3", "2/3", 0.6855], ["Sn", "6c", 0.1671, 0.8329, 0.2949]], "relaxed_in": "r²SCAN", "starting_structure": "a measured one from the Crystallography Open Database"}, "ground_state": {"method": "r²SCAN", "program": "dft", "energy_above_hull_meV_per_atom": 15}, "notes_on_the_results": {"notes": ["By their coarse meshes of k-points, the list's energies can be several meV off.", "The magnetic order is undecided, since the lowest states are too close to rank with confidence. One of them has a net moment of 7.0 μB per formula unit, and the values are for another. Spins are parallel out to 3.90 Å, and opposed in half of the Eu–Eu pairs at 3.96 Å and in none at 5.28 Å. The spins form (001) layers 3.9 Å apart, two up and two down.", "This is the lowest state found from 12 collinear starts. The list's distances and energies, per Eu, are from rougher runs with fewer k-points, on the structure relaxed from parallel spins. With the full k-points, and relaxed only where that promised a gain, this state lies 5.8 meV per Eu below parallel spins. Relaxing this order promised next to no gain, so its structure is the one to which the parallel start relaxed. The list leaves out further states, from −2.3 up.", "Spin–orbit coupling takes the ground state's density of states at the Fermi level from 0.53 to 0.70 per eV per atom. So large a change may come from a sharp peak, and is then unreliable."]}}